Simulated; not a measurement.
{"formula": "SrPtSb", "space_group": "P-6m2", "property": "electron–phonon coupling and superconductivity", "method": {"name": "Harmonic phonons and their coupling to the electrons by linear response in PBEsol, with spin–orbit coupling, and then the isotropic Eliashberg equations, with an assumed μ* of 0.13, the conventional value (arXiv:cond-mat/9604124), which we take at the phonons' root mean square energy", "program": "dft", "known_error": "In our tests on 11 heavy superconductors it gave 0.4 to 3.4 times the measured transition temperatures, and typically 0.8 times."}, "notes": ["The mesh of phonons stands for a supercell 13 Å wide. The electrons' smearing of 0.4 eV, with which the phonons were calculated, can hide a weak charge-density wave. For the sums over the Fermi surface, the phonons and their coupling were interpolated onto a much denser mesh.", "Our own script gets the gap at 0 K, which is Δ and not 2Δ, from the isotropic transition by Mitrović's fit, the coherence length from that gap, and the penetration depth from λ and the plasma energy, as means over directions for a crystal without defects.", "It's in PBEsol since we don't run r²SCAN's linear response with spin–orbit coupling.", "The remaining notes are on the crystal's structure and ground state.", "A real form can lie above another if it is made at high pressure or temperature. DFT can also misrank two forms, as r²SCAN puts rutile above anatase, and hcp Co above bcc."], "caution": "Some of these results are doubtful; see the notes after them.", "values": {"electron_phonon_coupling_lambda": 0.54, "lambda_by_the_element_that_moves": {"Sr": 0.13, "Pt": 0.21, "Sb": 0.2}, "three_lowest_branches_share_of_lambda_percent": 70, "most_strongly_coupled_share_of_the_zone_that_gives_half_of_lambda_percent": 41, "superconducting_temperature_K": 0.89, "superconducting_temperature_at_other_mu_star_K": {"0.10": 1.4, "0.16": 0.52}, "superconducting_temperature_anisotropic_K": 1.0, "superconducting_temperature_by_mcmillans_formula_K": 1.0, "superconducting_temperature_by_allen_and_dynes_formula_K": 1.0, "superconducting_gap_meV": 0.14, "gap_spread_percent": 65, "london_penetration_depth_nm": 53, "coherence_length_nm": 670, "sommerfeld_coefficient_with_phonon_enhancement_mJ_per_K2_per_mol_of_formula_units": 5.3, "states_of_both_spins_at_fermi_level_per_eV_per_atom": 0.49, "plasma_energy_eV": 4.7, "root_mean_square_fermi_speed_1e6_m_per_s": 0.67, "coupling_weighted_logarithmic_mean_phonon_energy_meV": 7.9, "coupling_weighted_root_mean_square_phonon_energy_meV": 10, "lambda_times_mean_square_phonon_energy_meV2": 54, "phonon_energy_below_which_half_of_lambda_lies_meV": 7.0, "highest_phonon_energy_meV": 25}, "structure": {"cell": {"a": 4.514, "c": 4.512}, "sites": [["Sr", "1a", 0, 0, 0], ["Pt", "1d", "1/3", "2/3", 0.5], ["Sb", "1f", "2/3", "1/3", 0.5]], "relaxed_in": "r²SCAN+rVV10", "starting_structure": "a calculated one from the Materials Project"}, "ground_state": {"method": "r²SCAN+rVV10", "program": "dft", "energy_above_hull_meV_per_atom": 6, "magnetic_order": "none"}, "notes_on_the_results": {"notes": ["The values aren't for the structure given, but for the one to which it relaxes again in PBEsol without dispersion forces or spin–orbit coupling, where its volume is 1.3% smaller.", "The anisotropic transition temperature is from equations that let the gap vary over the Fermi surface, and follow the density of states away from the Fermi level. At a quarter of that temperature, the middle 90% of the states at the Fermi level have gaps of 0.10 to 0.19 meV, a spread of 65% of their mean.", "With an eighth of the points on the mesh for the Fermi surface, λ comes out within 1%, and the transition within 0.1 K. The full mesh's density of states is within 3% of the converged one. The phonons' own mesh wasn't refined. The phonons were calculated directly at none of the wavevectors that would double the primitive cell, so an instability there could be missed.", "The remaining notes are on the crystal's structure and ground state.", "The crystal lies 6 meV per atom above another structure of this formula, one from Alexandria in space group I4_1md."]}, "run_times": {"this_property": ["PBEsol single point (3 atoms, 5×5×5 k-mesh): 4 s on 4 vCPUs (Intel Xeon).", "PBEsol relaxation, 2 runs (3 atoms): 8 s (8×8×8 k-mesh, 5 steps) and 25 s (15×15×15 k-mesh, 6 steps) on 4 vCPUs (Intel Xeon).", "PBEsol+SOC DFPT electron–phonon coupling with its ground state, Boltzmann resistivity and Eliashberg equations (3 atoms, 9×9×9 k-mesh, 3×3×3 q-mesh, 22×22×22 fine k- and q-mesh): 5.7 min on 60 vCPUs (AMD EPYC).", "Together these used 5.7 vCPU-hours."]}}